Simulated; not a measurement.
{"formula": "K2AgPbF6", "space_group": "P2_1/c", "property": "Bader charges", "method": {"name": "r²SCAN, with Bader's analysis of the density", "program": "our DFT code", "known_error": "In our tests on over 100 crystals, our DFT code's and VASP's mean charges of an element differed by 0.01 e in the median, and by about 0.3 e at most, in perchlorates, where our DFT code's match a calculation with all the electrons."}, "notes": ["A Bader charge is not an oxidation state: in a salt it's usually smaller, and in an alloy it also counts how the atoms share the space.", "Our own script averages the atoms' charges, and gives any maximum of the density on a bond between two like atoms of a non-metal or metalloid to those atoms.", "Electrons between the atoms, as in an electride, count as an atom's unless the density has a maximum there.", "The values leave out spin–orbit coupling."], "caution": "The crystal's structure or ground state is in some doubt; see the notes after the results.", "values": {"mean_charges_e": {"K": 0.9, "Ag": 1.0, "Pb": 1.78, "F": -0.76}, "mean_basin_volumes_Å3": {"K": 20.0, "Ag": 17.1, "Pb": 18.7, "F": 16.6}}, "structure": {"cell": {"a": 6.2, "b": 6.414, "c": 10.718, "beta": 124.56}, "sites": [["K", "4e", 0.2323, 0.052, 0.7485], ["Ag", "2a", 0, 0, 0], ["Pb", "2d", 0.5, 0, 0.5], ["F", "4e", 0.1559, 0.2062, 0.4516], ["F", "4e", 0.2434, 0.7089, 0.448], ["F", "4e", 0.3435, 0.0371, 0.2483]], "relaxed_in": "r²SCAN", "starting_structure": "a calculated one from the Alexandria database"}, "ground_state": {"method": "r²SCAN", "program": "our DFT code", "energy_above_hull_meV_per_atom": 48, "magnetic_order": "none"}, "notes_on_the_results": {"notes": ["The remaining notes are on the crystal's structure and ground state.", "In our runs, under 1% of the halogen-rich crystals that began from a measured structure were metals without moments. So the real crystal may distort, split its valences or take moments, and have a gap, though HSE06 seldom opened one in such a metal's own structure."]}, "run_times": {"this_property": ["Our DFT code, r²SCAN single point with Bader charges (20 atoms, 240 k-points): 11 s on 16 vCPUs (AMD EPYC)."]}}